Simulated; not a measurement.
{"series": "Zr through openings in monolayer GaS", "what_changes": "the opening", "about": "These values are gathered from the members' own records, and the series may have further members that aren't given here. A pair of members is compared in the methods that have both. The methods disagree on it if two put it in opposite orders, each by more than any stated margin, and it's otherwise too close to tell if one is within that margin. Signs are counted likewise. A percentage is null where the mean size is within the margin. Agreement between methods doesn't show that they're right.", "quantities": [{"quantity": "the barrier for one neutral atom to pass through, from where it lands on the upper face (0 where it falls into the opening; a low one can hide a deep trap, as it leaves out the energy to get away), in eV", "methods_and_checks": ["Plane-wave PAW DFT in our DFT code, on a neutral, free-standing sheet. r²SCAN+rVV10 (in TaS₂ and NbS₂, rev-vdW-DF2) relaxed the minima and paths, which the learned potential PET-MAD-S 1.6 proposed, and the other functionals are single points at its structures. The barriers are unchecked, as we found no measured one for a metal's passage through a known opening. Against related measurements, mostly on supported sheets or bulk crystals, r²SCAN+rVV10 missed two of our marks. Taking a top under the free atom's energy plus 0.3 eV as passable, it gave 4 of 5 reported outcomes (3 of them inferred with DFT's help), but not the only one that was blocked, Au at bilayer silica. For K on graphene it gave a binding 46% (0.46 eV) stronger, and a height just over 7% lower, than those on graphite, against marks of 25% and 7%. It met our marks on 6 bond lengths in graphene's holes (1.2% off on average; 4 are EXAFS fits of N-doped carbon powders) and on adatoms' sites and magnetism (5 of 6 right, but not Co's site). The search can miss a lower path or minimum. A second one, with other random starts and twice the effort, moved 5 of 58 random cases' barriers by over 0.1 eV: one down by 0.4 eV (53%), and four up by 8 to 14%. Another learned potential led DFT to a barrier over 0.1 eV lower in 2 of 27 (by 4 to 5%), and to such a deeper minimum in 1 of 28 (by 7% of its binding). Cells about twice as large moved 10 barriers by 0.05 eV on average (1.5% of their mean, but 45% of the smallest), and their binding energies by up to 7%, though the cases that depend most on the k-mesh weren't among them. In 4 cases VASP, on the same structures, differed by up to 0.02 eV in the barrier (at most 8%) and up to 0.13 eV in the binding energy (29% of that one)."], "members": [{"member": "no defect", "note": "A trap lies on the path, out of which the atom has to climb about 2.8 eV in r²SCAN+rVV10, more than the barrier from above. In r²SCAN+rVV10 the cell's moment is 2 μB at the upper landing and 0 at the top, so the barrier assumes that the spin changes freely on the way. At the landing from above the guest has pulled one of the sheet's atoms from its place, so the opening has changed.", "HSE06+rVV10": 0.89, "rev-vdW-DF2": 0.88, "RPBE": 1.15}, {"member": "one S vacancy in the upper face", "note": "A trap lies on the path, out of which the atom has to climb about 2.3 eV in r²SCAN+rVV10, more than the barrier from above. On the way from below the atom meets a trap, out of which it has to climb about 2.3 eV in r²SCAN+rVV10, more than the barrier from that side. The finer k-mesh moved r²SCAN+rVV10's barrier from 1.12 to 1.37 eV, so it probably depends on the cell's size too.", "r²SCAN+rVV10": 1.37, "HSE06+rVV10": 1.41, "rev-vdW-DF2": 0.97, "RPBE": 0.94}]}, {"quantity": "the atom's binding energy in the deepest minimum that was found at the opening with the sheet's atoms in their places, from the free atom (positive where it binds), in eV", "methods_and_checks": ["Plane-wave PAW DFT in our DFT code, on a neutral, free-standing sheet. r²SCAN+rVV10 (in TaS₂ and NbS₂, rev-vdW-DF2) relaxed the minima and paths, which the learned potential PET-MAD-S 1.6 proposed, and the other functionals are single points at its structures. The barriers are unchecked, as we found no measured one for a metal's passage through a known opening. Against related measurements, mostly on supported sheets or bulk crystals, r²SCAN+rVV10 missed two of our marks. Taking a top under the free atom's energy plus 0.3 eV as passable, it gave 4 of 5 reported outcomes (3 of them inferred with DFT's help), but not the only one that was blocked, Au at bilayer silica. For K on graphene it gave a binding 46% (0.46 eV) stronger, and a height just over 7% lower, than those on graphite, against marks of 25% and 7%. It met our marks on 6 bond lengths in graphene's holes (1.2% off on average; 4 are EXAFS fits of N-doped carbon powders) and on adatoms' sites and magnetism (5 of 6 right, but not Co's site). The search can miss a lower path or minimum. A second one, with other random starts and twice the effort, moved 5 of 58 random cases' barriers by over 0.1 eV: one down by 0.4 eV (53%), and four up by 8 to 14%. Another learned potential led DFT to a barrier over 0.1 eV lower in 2 of 27 (by 4 to 5%), and to such a deeper minimum in 1 of 28 (by 7% of its binding). Cells about twice as large moved 10 barriers by 0.05 eV on average (1.5% of their mean, but 45% of the smallest), and their binding energies by up to 7%, though the cases that depend most on the k-mesh weren't among them. In 4 cases VASP, on the same structures, differed by up to 0.02 eV in the barrier (at most 8%) and up to 0.13 eV in the binding energy (29% of that one)."], "members": [{"member": "no defect", "note": "In r²SCAN+rVV10 a minimum with an atom of the sheet out of its place lies 1.75 eV deeper. At the landing from above the guest has pulled one of the sheet's atoms from its place, so the opening has changed.", "r²SCAN+rVV10": 3.01, "HSE06+rVV10": 3.27, "rev-vdW-DF2": 3.6, "RPBE": 2.95}, {"member": "one S vacancy in the upper face", "note": "In r²SCAN+rVV10 a minimum with an atom of the sheet out of its place lies 0.99 eV deeper. The finer k-mesh moved r²SCAN+rVV10's barrier from 1.12 to 1.37 eV, so it probably depends on the cell's size too.", "r²SCAN+rVV10": 4.8, "HSE06+rVV10": 5.08, "rev-vdW-DF2": 5.22, "RPBE": 4.42}], "agreement": {"margin": 0.1, "all methods": {"on_each_member's_sign": {"agree": 2, "disagree": 0}, "on_each_pair's_order": {"agree": 1, "disagree": 0}}, "HSE06+rVV10 against r²SCAN+rVV10": {"on_each_member's_sign": {"agree": 2, "disagree": 0}, "on_each_pair's_order": {"agree": 1, "disagree": 0}, "mean_difference": 0.27, "mean_absolute_difference_as_percent_of_the_mean_size": 6.9, "mean_absolute_difference_in_changes_between_members_as_percent_of_their_mean_size": 1.1}, "rev-vdW-DF2 against r²SCAN+rVV10": {"on_each_member's_sign": {"agree": 2, "disagree": 0}, "on_each_pair's_order": {"agree": 1, "disagree": 0}, "mean_difference": 0.505, "mean_absolute_difference_as_percent_of_the_mean_size": 12.9, "mean_absolute_difference_in_changes_between_members_as_percent_of_their_mean_size": 9.5}, "RPBE against r²SCAN+rVV10": {"on_each_member's_sign": {"agree": 2, "disagree": 0}, "on_each_pair's_order": {"agree": 1, "disagree": 0}, "mean_difference": -0.22, "mean_absolute_difference_as_percent_of_the_mean_size": 5.6, "mean_absolute_difference_in_changes_between_members_as_percent_of_their_mean_size": 17.9}}}]}